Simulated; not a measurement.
{"formula": "Na3PaNp2N6", "space_group": "C2/m", "property": "Bader charges", "method": {"name": "r²SCAN, with Bader's analysis of the density", "program": "our DFT code", "known_error": "In our tests on over 100 crystals, our DFT code's and VASP's mean charges of an element differed by 0.01 e in the median, and by about 0.3 e at most, in perchlorates, where our DFT code's match a calculation with all the electrons."}, "notes": ["Sites are numbered by element in the order of the structure's list, and are given only where an element's atoms differ by 0.05 e or more.", "A Bader charge is not an oxidation state: in a salt it's usually smaller, and in an alloy it also counts how the atoms share the space.", "Our own script averages the atoms' charges, and gives any maximum of the density on a bond between two like atoms of a non-metal or metalloid to those atoms.", "The values leave out spin–orbit coupling.", "The remaining notes are on the crystal's structure and ground state.", "Few compounds of Pa have been made, so a missing competing phase is likelier than usual.", "A partly filled 5f shell has several states in r²SCAN, and a calculation can end in one that is up to 0.1 eV per atom above the lowest, with another gap and another ranking of the magnetic orders.", "The ground state's moments on neptunium are the spins alone, without the orbital moments that spin–orbit coupling brings. The real moments on neptunium, and their order, may be quite different, or they may vanish.", "r²SCAN puts the filled 5f levels of neptunium too high and the empty ones too low, so the real gap may be much wider than r²SCAN's.", "With spin–orbit coupling a gap in r²SCAN is usually too narrow, so it needn't be nearer the real one than the gap without.", "r²SCAN can choose the wrong magnetic order, or give one to a crystal that really has none."], "caution": "The crystal's structure or ground state is in some doubt; see the notes after the results.", "structure": {"cell": {"a": 14.554, "b": 3.627, "c": 7.111, "beta": 102.93}, "sites": [["Na", "2a", 0, 0, 0], ["Na", "4i", 0.3291, 0, 0.663], ["Pa", "2c", 0, 0, 0.5], ["Np", "4i", 0.3314, 0, 0.1674], ["N", "4i", 0.1491, 0, 0.6094], ["N", "4i", 0.1891, 0, 0.0667], ["N", "4i", 0.4777, 0, 0.2718]], "relaxed_in": "r²SCAN", "starting_structure": "a calculated one from the Alexandria database"}, "values": {"mean_charges_e": {"Na": 0.84, "Pa": 2.48, "Np": 2.2, "N": -1.57}, "charges_of_unlike_sites_e": {"N1": -1.62, "N2": -1.51, "N3": -1.58}, "mean_basin_volumes_Å3": {"Na": 9.1, "Pa": 17.6, "Np": 17.0, "N": 17.3}}, "ground_state": {"method": "r²SCAN", "program": "our DFT code", "energy_above_hull_meV_per_atom": null, "magnetic_order": "ferromagnetic", "kind_of_order_is_decided_in_this_method": false}, "notes_on_the_results": {"notes": ["The remaining notes are on the crystal's structure and ground state.", "The magnetic order is undecided, since the lowest states are too close to rank with confidence.", "The gap depends on the order: in r²SCAN and on the same k-points, another state, with opposed spins and no net moment, has a gap that is 0.12 eV wider.", "A run with spin–orbit coupling can settle in several states, so it was started both afresh and from the saved density of a run without the coupling. The start from the density gives the values with the coupling, since it ended 62 meV per Np atom below the fresh start, which had a gap of 0.39 eV. These starts can't rule out a still lower state. Each run that read the density was on our DFT code, and its time includes a repeat of the run that saved it."]}, "run_times": {"this_property": ["Our DFT code, r²SCAN single point with Bader charges (12 atoms, 288 k-points, spin-polarised): 76 s on 16 vCPUs (Intel Xeon)."]}}